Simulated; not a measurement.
{"formula": "ZrRu2Zn", "space_group": "P4/mmm", "property": "magnetic ground state among collinear orders", "method": {"name": "r²SCAN", "program": "dft", "known_error": "On metals with no moment on V to Ni or in an f shell in our tests, it told rightly whether a magnet has a net moment or is an antiferromagnet in 4 of 7, gave moments to 7 of 18 that have no magnetic order, and made weak magnets' moments several times too large. Its competing phases and elements may have used any of our builds. Put on one zero, their energies agreed within 0.13 meV per atom in nine of ten, but about one magnetic run in fifty ended in another state."}, "notes": ["The moments are spins alone, and a site's is that within a sphere whose radius is about 0.4 of its atom's shortest bond."], "caution": "Some of these results are doubtful; see the notes after them.", "values": {"magnetic_order": "ferromagnetic", "kind_of_order_is_decided_in_this_method": true, "net_moment_μB_per_formula_unit": 0.54, "magnetisation_T": 0.1, "site_moments_μB": {"Zr": -0.05, "Ru": 0.31}, "spin_polarisation_at_fermi_level_percent": -35, "list_of_orders": [{"order": "parallel spins", "energy_meV_per_magnetic_atom": 0}, {"order": "no moments", "energy_meV_per_magnetic_atom": 5.0}]}, "structure": {"cell": {"a": 4.315, "c": 3.273}, "sites": [["Zr", "1a", 0, 0, 0], ["Ru", "2e", 0, 0.5, 0.5], ["Zn", "1c", 0.5, 0.5, 0]], "relaxed_in": "r²SCAN", "starting_structure": "a calculated one from the Alexandria database"}, "ground_state": {"method": "r²SCAN", "program": "dft", "energy_above_hull_meV_per_atom": 81}, "notes_on_the_results": {"notes": ["By their coarse meshes of k-points, the list's energies can be several meV off.", "The polarisation is averaged over about 0.1 eV, and is negative since it favours the minority spin.", "DFT often gives a metal weak moments that the real one lacks, so this one's may not be real.", "This is the lowest state found from seven collinear starts. The list's distances and energies, per Ru, are from rougher runs with fewer k-points, on the structure relaxed from parallel spins. With the two compared states relaxed and with the full k-points, the best other state lies 5.7 meV per Ru higher.", "The ground state leaves out spin–orbit coupling, which is strong on Ru, and can change or remove the moments, and with them the order and any gap."]}}